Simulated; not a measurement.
{"formula": "Y2AgCuO4", "space_group": "P-6m2", "property": "second-order optical susceptibility", "method": {"name": "r²SCAN perturbation theory to third order, for the electrons at low frequency with the ions held", "program": "The DFT code, with our own scripts for the figures over directions", "known_error": "In our tests on 17 crystals with gaps over 1.5 eV in r²SCAN, a main entry was typically 15% from the one measured with infrared light and at worst 3 times it, in NaNO₂, and small entries were far rougher."}, "notes": ["The response has local fields but no excitons, and keeps r²SCAN's own gap, which is about 2.4 eV on its k-mesh, though a mesh can miss the band edges.", "d is half of χ⁽²⁾, in Voigt's notation with x along a and z along c. Symmetry, and Kleinman's at low frequency, gives the entries that aren't listed, and all change sign in the inverted crystal.", "A powder's d is Kurtz and Perry's root mean square over orientations, which ignores phase matching. The largest d is a size, without its sign.", "Miller's ratio is the powder's d over the cube of the mean linear susceptibility.", "Copper's filled 3d levels lie too high in r²SCAN, which often makes the gap far too narrow, so the electrons' response may be several times too large.", "A direction in square brackets is a lattice vector's.", "The remaining notes are on the crystal's structure and ground state.", "r²SCAN binds monovalent Cu in oxides too weakly against divalent Cu and the metal, by about 0.1 eV for each Cu atom in our test against measurement. So it makes Cu₂O unstable against CuO and Cu, though the real one is stable.", "r²SCAN puts Cu's and Ag's filled d levels too high, so such a compound's gap is typically 0.8 to 1.5 eV too narrow, and can close."], "structure": {"cell": {"a": 3.518, "c": 11.87}, "sites": [["Ag", "1a", 0, 0, 0], ["Y", "2h", "1/3", "2/3", 0.2607], ["Cu", "1f", "2/3", "1/3", 0.5], ["O", "2g", 0, 0, 0.1734], ["O", "2i", "2/3", "1/3", 0.3476]], "relaxed_in": "r²SCAN", "starting_structure": "a calculated one from the Open Quantum Materials Database"}, "values": {"powder_d_pm_per_V": 1.27, "largest_d_with_pump_and_harmonic_polarised_alike_pm_per_V": 1.84, "light_polarised_for_that_d": "along [1 −1 0]", "d_pm_per_V": {"d22": 1.84}, "refractive_indices_for_light_polarised": {"across c": 2.185, "along c": 2.086}, "miller_ratio_pm_per_V": 0.026}, "ground_state": {"method": "r²SCAN", "program": "dft", "energy_above_hull_meV_per_atom": 76, "magnetic_order": "none"}, "run_times": {"this_property": ["r²SCAN DFPT Raman tensors and χ⁽²⁾ with their ground state (8 atoms, 98 k-points, 192-point k-mesh for the density and further k-points of its own for the field's response): 29 s on 16 vCPUs (AMD EPYC)."]}}